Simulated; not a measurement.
{"formula": "La2CuScTe5", "space_group": "Cmc2_1", "property": "band gap under pressure", "method": {"name": "r²SCAN+rVV10, from cells of slightly less and more volume with the shape and atoms relaxed, at 0 K", "program": "dft", "known_error": "In our tests of r²SCAN on nine mostly stiff crystals without moments, the gap's dE/d ln V was on average 1.0 eV from the measured one and its dE/dP 7 meV per GPa, though a soft crystal's error per GPa can be many times that."}, "notes": ["The slopes leave out spin–orbit coupling, which can change them.", "The remaining notes are on the crystal's structure and ground state.", "r²SCAN+rVV10 puts Cu's and Ag's filled d levels too high, so such a compound's gap is typically 0.6 to 1.1 eV too narrow, and can close."], "caution": "The crystal's structure or ground state is in some doubt; see the notes after the results.", "structure": {"cell": {"a": 4.311, "b": 18.846, "c": 12.849}, "sites": [["La", "4a", 0, 0.1113, 0], ["La", "4a", 0, 0.1251, 0.3807], ["Cu", "4a", 0, 0.4266, 0.2355], ["Sc", "4a", 0, 0.1895, 0.678], ["Te", "4a", 0, 0.0445, 0.6333], ["Te", "4a", 0, 0.288, 0.0255], ["Te", "4a", 0, 0.3064, 0.3366], ["Te", "4a", 0, 0.3497, 0.6874], ["Te", "4a", 0, 0.5, 0.4057]], "relaxed_in": "r²SCAN+rVV10", "starting_structure": "a calculated one from the Alexandria database"}, "values": {"gap_slope_with_pressure_meV_per_GPa": -23.3, "gap_slope_with_log_volume_eV": 1.33, "least_direct_gap_slope_with_log_volume_eV": 1.33, "hydrostatic_bulk_modulus_GPa": 56.9}, "ground_state": {"method": "r²SCAN+rVV10", "program": "dft", "energy_above_hull_meV_per_atom": 2, "band_gap_eV": 0.3, "band_gap_with_spin_orbit_eV": 0.21, "magnetic_order": "none"}, "notes_on_the_results": {"notes": ["With 1% less and more volume (steps of 0.01 in ln V), and the shape and atoms relaxed, the pressure changes by +0.58 and −0.56 GPa, which is a bulk modulus of 56.9 GPa. Each 1% of volume changes a by 0.25%, b by 0.36% and c by 0.39%.", "The r²SCAN+rVV10 gap changes by −13 meV when squeezed and by +13 meV when stretched, so dE/d ln V is 1.33 eV and dE/dP is −23.3 meV per GPa.", "The gap stays direct, so the least direct gap has nearly the same slope.", "The remaining notes are on the crystal's structure and ground state.", "The ground state's band edges weren't searched for again with spin–orbit coupling, so its gap with that may be too wide."]}, "run_times": {"this_property": ["r²SCAN+rVV10 relaxation in a fixed cell, 6 runs (18 atoms, 80 k-points): from 27 s (1 step) to 2.3 min (5 steps) on 16 vCPUs, summing to 6.5 min.", "r²SCAN+rVV10 single point with band energies, 3 runs (18 atoms, 80 k-points, bands at 21 k-points): 31 to 34 s each on 16 vCPUs (Intel Xeon), summing to 97 s.", "Together these used 2.2 vCPU-hours."]}}